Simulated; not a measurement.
{"formula": "Zr3CoNi", "space_group": "C2/m", "property": "electric field gradients and quadrupole couplings", "method": {"name": "r²SCAN", "program": "our DFT code", "known_error": "In our tests on 74 crystals, 83 quadrupole couplings of various elements lay typically 10% from the measured ones, and within 25% four times in five, though small ones can be far off."}, "notes": ["The gradients are for atoms at rest. Vzz is the tensor's principal value of largest size. A coupling is the size of eQVzz/h, for the isotope's tabulated quadrupole moment Q (Stone, IAEA, INDC(NDS)-0833, 2021). A site's number counts its element's sites in the structure's order.", "The gradient at Ni is less sure than the known error says. In our repeats of gradients over 0.3 × 10²¹ V/m² that passed our other checks, our DFT code's and VASP's sizes differed by over a quarter at 17 of 48 sites of Ni and 12 of 44 of Ir, against 4% of all others.", "The remaining notes are on the crystal's structure and ground state.", "r²SCAN puts the magnetic metals Cr, Fe and Co too low in energy beside many of their compounds, so one that has been made can seem unstable, most of all where that element is among its competing phases."], "caution": "Some of these results are doubtful; see the notes after them.", "structure": {"cell": {"a": 9.143, "b": 5.551, "c": 7.769, "beta": 115.55}, "sites": [["Zr", "4i", 0.0065, 0, 0.2586], ["Zr", "4i", 0.3013, 0, 0.1357], ["Zr", "4i", 0.3027, 0, 0.6706], ["Co", "4g", 0, 0.2667, 0], ["Ni", "4h", 0, 0.2932, 0.5]], "relaxed_in": "r²SCAN", "starting_structure": "a calculated one from the Alexandria database"}, "values": {"sites": {"Zr1": {"Vzz_1e21_V_per_m2": 9.92, "asymmetry": 0.31, "isotope": "91Zr", "quadrupole_coupling_size_MHz": 42.2, "highest_NQR_line_MHz": 12.4}, "Zr2": {"Vzz_1e21_V_per_m2": 1.97, "asymmetry": 0.28, "isotope": "91Zr", "quadrupole_coupling_size_MHz": 8.4, "highest_NQR_line_MHz": 2.48}, "Zr3": {"Vzz_1e21_V_per_m2": 1.33, "asymmetry": 0.7, "isotope": "91Zr", "quadrupole_coupling_size_MHz": 5.67, "highest_NQR_line_MHz": 1.58}, "Co": {"Vzz_1e21_V_per_m2": -3.57, "asymmetry": 0.49, "Vzz_axis": "at 87° to its shortest bond (to Zr)", "isotope": "59Co", "quadrupole_coupling_size_MHz": 36.3, "highest_NQR_line_MHz": 7.58}, "Ni": {"Vzz_1e21_V_per_m2": -2.17, "asymmetry": 0.11, "isotope": "61Ni", "quadrupole_coupling_size_MHz": 8.51, "highest_NQR_line_MHz": 4.27}}}, "ground_state": {"method": "r²SCAN", "program": "our DFT code", "energy_above_hull_meV_per_atom": 120, "magnetic_order": "none"}, "notes_on_the_results": {"notes": ["By Löwdin's projections, Co's d orbitals hold 7.91 electrons, and dxy + dx²−y² − (dxz + dyz)/2 − dz² is −0.01, with z along the axis of Vzz. These counts move charge from anions to cations, so they compare only between sites with like neighbours, and to about 0.03 electron. A positive imbalance makes Vzz more positive, but uneven p orbitals, which aren't counted, often outweigh it.", "At Zr1, Zr2, Zr3 and Ni, a coarser mesh of k-points may change the gradient by up to a quarter, or by 0.04 × 10²¹ V/m² where it is small.", "The remaining notes are on the crystal's structure and ground state.", "Started from a learned potential's guess instead, DFT relaxes the crystal into another form, with space group C2/m and 18.07 Å³ per atom, which is 7 meV per atom lower, and which the energy above the hull doesn't count."]}, "run_times": {"this_property": ["Our DFT code, r²SCAN single point with electric field gradients, 2 runs (10 atoms): 51 s (1,152 k-points) and 65 s (2,250 k-points) on 16 vCPUs (Intel Xeon).", "Our DFT code, r²SCAN single point (10 atoms, 486 k-points): 51 s on 16 vCPUs (Intel Xeon).", "Together these used 45 vCPU-minutes."]}}